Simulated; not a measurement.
{"formula": "Hg4Te3Se", "space_group": "Pmn2_1", "property": "orbital make-up of the electronic states", "method": {"name": "r²SCAN+rVV10, with Löwdin's projections of the states", "program": "our DFT code", "known_error": "In our tests on 61 crystals, our DFT code and VASP agreed within 0.05 eV on a centre and 1 point on a share nine times in ten, but another choice of orbitals often changes a share by 10 to 60% of itself, and typically moves a centre by 0.1 eV, or by 0.3 for an early metal's d and 0.7 for a metal's p."}, "notes": ["Our DFT code projects the states on free atoms' orbitals, made orthogonal by Löwdin's method, and our own script averages over energy, so counts and shares are approximate.", "A shell's centre is the mean energy of the middle 80% of its filled states, over all its element's atoms, and its marks are the means around their 10% and 90% points. Its count includes its share of the bonds, so a formally empty shell has one too.", "Energies are from the Fermi level, and states are counted down to −17 eV. A shell may have gaps between its marks, so its centre is a mean and needn't be a level. Weight in a distant band can pull a mark far out, and the centre too.", "Densities of states are of both spins, and are converged to about 5%, except beside narrow peaks and in dips. Those at the Fermi level are averaged over about 0.1 eV, so beside a steep edge they take in its tail.", "The rest of the states lies in shells that aren't named, such as most elements' outer s, or in no orbital, as between the atoms. Most metals' empty p shells aren't projected on, so their neighbours' counts and shares take in part of that weight.", "These states are calculated without spin–orbit coupling, which would split Hg 5d, Se 4p and Te 5p."], "caution": "The crystal's structure or ground state is in some doubt; see the notes after the results.", "structure": {"cell": {"a": 9.084, "b": 7.853, "c": 7.461}, "sites": [["Hg", "2a", 0, 0.1489, 0], ["Hg", "2a", 0, 0.8268, 0.4817], ["Hg", "4b", 0.2422, 0.6688, 0.006], ["Te", "2a", 0, 0.1616, 0.6225], ["Te", "4b", 0.2481, 0.3293, 0.1262], ["Se", "2a", 0, 0.8292, 0.1235]], "relaxed_in": "r²SCAN+rVV10", "starting_structure": "a calculated one from the Alexandria database"}, "values": {"filled_shells": {"Hg 5d": {"electrons_per_atom": 10.0, "centre_eV": -7.0, "lower_mark_eV": -7.3, "upper_mark_eV": -6.1}, "Te 5s": {"electrons_per_atom": 1.9, "centre_eV": -11.31, "lower_mark_eV": -11.8, "upper_mark_eV": -6.9}, "Te 5p": {"electrons_per_atom": 4.8, "centre_eV": -2.42, "lower_mark_eV": -6.2, "upper_mark_eV": -0.8}, "Se 4p": {"electrons_per_atom": 5.0, "centre_eV": -2.81, "lower_mark_eV": -6.6, "upper_mark_eV": -1.1}}, "states_at_the_fermi_level_per_eV_per_atom": 0.005, "mean_states_per_eV_per_atom_in_ranges_from_the_fermi_level": {"−1.5 to 0 eV": 0.59, "−0.3 to 0 eV": 0.11, "0 to 0.3 eV": 0.001, "0 to 1.5 eV": 0.047}, "shares_at_the_fermi_level_percent": {"Te 5p": 69, "Se 4p": 19, "Hg 5d": 10, "the rest": 2}, "states_at_the_fermi_level_per_eV_per_atom_of_its_element": {"Hg 5d": 0.001, "Te 5s": 0.0, "Te 5p": 0.009, "Se 4p": 0.007}}, "ground_state": {"method": "r²SCAN+rVV10", "program": "our DFT code", "energy_above_hull_meV_per_atom": 16, "magnetic_order": "none"}, "notes_on_the_results": {"notes": ["Within 1.5 eV of the Fermi level the density of states, per eV and atom and averaged over about 0.1 eV, is highest (1.18) at −1.40 eV. It stays above half of that from −2.63 to −0.78 eV. Unaveraged, it is under 0.002, as in a gap or a very light band, from about −0.03 to +0.23 eV.", "The remaining notes are on the crystal's structure and ground state.", "The ground state's bands, in r²SCAN+rVV10, touch or overlap only slightly, and that functional can close a real gap."]}, "run_times": {"this_property": ["Our DFT code, r²SCAN+rVV10 single point with density of states (16 atoms, 100 k-points, 648-point k-mesh for the density of states): 2.2 min on 16 vCPUs (AMD EPYC)."]}}